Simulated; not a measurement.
{"formula": "Sr2MnHfO6", "space_group": "C2/m", "property": "phonon spectrum", "method": {"name": "harmonic phonons by finite displacements in r²SCAN+U", "program": "The DFT code for the forces and phonopy 4.13 for the dynamical matrices, with our own scripts for the force constants, their interpolation and the sums", "known_error": "In our tests of r²SCAN on magnetic insulators, mostly with a U, the highest optical frequency at Γ, without any longitudinal shift, was typically 1% from the measured one and at worst 35% (17 crystals), and the entropy, which lacks the spins' part, up to 22% too low (4). Those tests had phonopy's usual interpolation, and not this one, which hasn't been tested against measurement. It's least sure for the softest sound waves, which it can make too stiff or too soft, and so for the displacements, above all in layers, chains or molecules."}, "notes": ["The force constants are from frozen waves at 8 distinct wavevectors, on a superlattice that is at least 11 Å across.", "Its magnetic state has less symmetry than its space group, as has any distortion that comes with it, which can split modes, and where it makes two kinds of one named point, the softer is listed.", "The LO–TO splitting is from Born charges and ε∞ found by perturbation theory with PBEsol+U, on the crystal as relaxed in PBEsol+U, with a U of 3.9 eV on Mn, so the longitudinal modes and the highest frequency are less sure than the rest.", "The sums over the modes are given whether or not the crystal survives to each temperature, and leave out anharmonicity, thermal expansion and the spins' part.", "An instability between the calculated wavevectors could be missed, as could a weak one to a uniform strain.", "The Debye temperature is that of a Debye spectrum with the same mean frequency, and can lie far from the usual one, which rests on the sound waves.", "Wavevectors q are in the reciprocal axes of the conventional cell.", "The values leave out spin–orbit coupling.", "The remaining notes are on the crystal's structure and ground state.", "In our tests on oxides, the gap in r²SCAN with a U missed measured ones by 0.5 eV on average, and was about as often too wide as too narrow.", "r²SCAN+U can choose the wrong magnetic order, or give one to a crystal that really has none."], "caution": "The crystal's structure or ground state is in some doubt; see the notes after the results.", "structure": {"cell": {"a": 9.652, "b": 5.572, "c": 5.593, "beta": 125.35}, "sites": [["Sr", "4i", 0.2505, 0, 0.7516], ["Mn", "2a", 0, 0, 0], ["Hf", "2d", 0, 0.5, 0.5], ["O", "4i", 0.2402, 0, 0.2764], ["O", "8j", 0.0186, 0.2406, 0.7786]], "relaxed_in": "r²SCAN+U (U = 1.7 eV on Mn)", "starting_structure": "a calculated one from the Alexandria database"}, "values": {"has_imaginary_modes": false, "highest_frequency_cm-1": 823, "optical_frequencies_at_gamma_cm-1": [39, 46, 121, 135, 136, 137, 138, 149, 150, 233, 234, 238, 275, 281, 300, 402, 403, 404, 418, 424, 428, 559, 561, 567, 609, 610, 823], "frequencies_at_zone_boundary_cm-1": {"q = (1, 0, 0)": [44, 94, 95, 107, 118, 127, 148, 152, 155, 173, 233, 247, 257, 276, 291, 293, 306, 314, 334, 347, 432, 438, 455, 484, 538, 546, 553, 617, 756, 797], "q = (1/2, 1/2, 1/2)": [79, 94, 95, 107, 109, 120, 149, 151, 152, 185, 235, 237, 257, 285, 286, 291, 298, 318, 340, 342, 432, 433, 453, 486, 538, 548, 550, 616, 758, 796], "q = (0, 0, 1/2)": [80, 99, 105, 110, 117, 128, 152, 170, 173, 179, 199, 206, 233, 234, 237, 284, 342, 348, 369, 383, 412, 418, 447, 483, 586, 589, 600, 601, 774, 814], "q = (1, 0, 1/2)": [83, 94, 105, 111, 121, 125, 149, 168, 179, 189, 197, 199, 221, 234, 246, 284, 335, 352, 378, 378, 415, 416, 445, 483, 588, 588, 599, 601, 774, 814], "q = (1/2, 1/2, 0)": [87, 96, 107, 115, 121, 129, 156, 166, 185, 192, 199, 204, 222, 234, 252, 282, 337, 343, 375, 385, 416, 420, 438, 477, 588, 591, 600, 602, 773, 813]}, "dispersion_cm-1": {"(ζ, 0, 0)": {"ζ = 0": [0, 0, 0, 39, 46, 121, 135, 136, 137, 149, 150, 151, 234, 238, 275, 281, 299, 314, 402, 404, 418, 424, 428, 450, 559, 567, 609, 610, 730, 823], "ζ = 1/2*": [37, 73, 84, 121, 124, 125, 134, 141, 150, 161, 163, 203, 252, 256, 272, 286, 296, 310, 375, 380, 431, 438, 440, 468, 561, 568, 583, 618, 752, 816], "ζ = 1": [44, 94, 95, 107, 118, 127, 148, 152, 155, 173, 233, 247, 257, 276, 291, 293, 306, 314, 334, 347, 432, 438, 455, 484, 538, 546, 553, 617, 756, 797]}, "(0, ζ, 0)": {"ζ = 0": [0, 0, 0, 39, 46, 121, 135, 137, 138, 149, 150, 151, 233, 238, 274, 280, 300, 313, 403, 404, 418, 424, 428, 447, 561, 567, 609, 610, 731, 823], "ζ = 1/2*": [85, 90, 109, 115, 128, 138, 143, 167, 172, 179, 198, 199, 220, 263, 264, 294, 302, 336, 374, 395, 404, 411, 465, 468, 564, 586, 594, 601, 768, 807], "ζ = 1": [44, 94, 95, 107, 118, 127, 148, 152, 155, 173, 233, 247, 257, 276, 291, 293, 306, 314, 334, 347, 432, 438, 455, 484, 538, 546, 553, 617, 756, 797]}, "(0, 0, ζ)": {"ζ = 0": [0, 0, 0, 39, 46, 121, 135, 136, 137, 141, 150, 157, 234, 235, 275, 281, 299, 316, 402, 403, 418, 424, 428, 455, 559, 563, 609, 610, 733, 823], "ζ = 1/4*": [63, 63, 108, 111, 118, 123, 127, 133, 145, 150, 154, 178, 240, 243, 262, 303, 306, 318, 392, 395, 416, 423, 437, 470, 570, 572, 608, 609, 750, 821], "ζ = 1/2": [80, 99, 105, 110, 117, 128, 152, 170, 173, 179, 199, 206, 233, 234, 237, 284, 342, 348, 369, 383, 412, 418, 447, 483, 586, 589, 600, 601, 774, 814]}}, "density_of_states": {"bin_width_cm-1": 50, "percent_of_modes": [0, 7, 16, 13, 9, 9, 7, 7, 7, 6, 0, 10, 3, 0, 0, 4, 2]}, "mean_frequency_cm-1": 326, "mean_frequency_by_element_cm-1": {"Sr": 130, "Mn": 351, "Hf": 172, "O": 412}, "debye_temperature_of_the_mean_frequency_K": 625, "widest_gap_cm-1": 111, "branch_groups": [{"branches": 24, "range_cm-1": [0, 486], "kinetic_energy_percent": {"O": 51, "Sr": 25, "Hf": 12, "Mn": 12}}, {"branches": 4, "range_cm-1": [538, 619], "kinetic_energy_percent": {"O": 97}}, {"branches": 1, "range_cm-1": [730, 777], "kinetic_energy_percent": {"O": 96}}, {"branches": 1, "range_cm-1": [787, 823], "kinetic_energy_percent": {"O": 97}}], "zero_point_energy_meV_per_atom": 60.6, "vibrational_free_energy_meV_per_atom": {"50 K": 60, "100 K": 59, "200 K": 48, "298 K": 29, "600 K": -65, "1000 K": -246}, "vibrational_entropy_J_per_K_mol_atoms": {"50 K": 1.4, "100 K": 5.7, "200 K": 14.5, "298 K": 21.8, "600 K": 37.0, "1000 K": 49.3}, "isochoric_heat_capacity_J_per_K_mol_atoms": {"50 K": 3.5, "100 K": 9.2, "200 K": 16.3, "298 K": 19.8, "600 K": 23.3, "1000 K": 24.3}, "isochoric_specific_heat_at_298_K_J_per_g_K": 0.392, "mean_on_site_force_constant_N_per_m": {"Sr": 101, "Mn": 453, "Hf": 400, "O": 196}, "rms_displacement_along_one_axis_at_298_K_Å": {"Sr": 0.081, "Mn": 0.051, "Hf": 0.053, "O": 0.088}, "rms_displacement_along_one_axis_at_0_K_Å": {"Sr": 0.04, "Mn": 0.033, "Hf": 0.026, "O": 0.058}, "rms_displacement_by_axis_at_298_K_Å": {"Sr": {"a": 0.08, "b": 0.083, "c": 0.079}, "Mn": {"a": 0.051, "b": 0.051, "c": 0.051}, "Hf": {"a": 0.052, "b": 0.053, "c": 0.053}, "O": {"a": 0.087, "b": 0.091, "c": 0.087}}}, "ground_state": {"method": "r²SCAN+U", "program": "dft", "energy_above_hull_meV_per_atom": 0, "magnetic_order": "antiferromagnetic"}, "notes_on_the_results": {"notes": ["For the interpolation, each force constant, apart from the dipoles' part, which is summed by Ewald's method, is shared among its pair's periodic images, with weights that fall as the seventh power of their distance, and the shares are then adjusted to meet Born and Huang's conditions of rotational invariance and zero stress. That leaves the modes at the superlattice's own wavevectors as they were calculated.", "The optical frequencies at Γ are without the shift of the longitudinal modes, which takes none above the highest.", "The zone's boundary is listed only where a wave doubles the cell. The softest mode there has 70% of its kinetic energy on O and 30% on Sr. O moves furthest.", "The forces are those of its calculated antiferromagnetic order at 0 K.", "The dispersion's lines are in the reciprocal axes of the conventional cell, and run from Γ up to the wave that doubles the primitive cell. A point with * is interpolated, which is least sure for the lowest branches, and can make a real mode imaginary, or an imaginary one real. At ζ = 0 the longitudinal modes have their shift for that direction. The moments make some equivalent directions unlike. Each line is only one of those, and its indices don't say which.", "The remaining notes are on the crystal's structure and ground state.", "In rougher runs, whose k-points may differ, another magnetic order lies only 0.4 meV per Mn above the one that is given, and has a gap in r²SCAN+U that is about 0.4 eV wider."]}, "run_times": {"this_property": ["r²SCAN+U single point, 151 runs (spin-polarised): from 19 s (20 atoms, 108 k-points) to 2.8 min (40 atoms, 54 k-points) on 16 vCPUs, summing to 2.6 h.", "PBEsol+U single point (20 atoms, 36 k-points, spin-polarised): 27 s on 4 vCPUs (AMD EPYC).", "PBEsol+U relaxation, 3 runs (20 atoms, spin-polarised): from 12 s (36 k-points, 7 steps) to 19 s (150 k-points, 2 steps) on 16 vCPUs (AMD EPYC), summing to 44 s.", "PBEsol+U single point with band energies, 2 runs (20 atoms, 150 k-points, spin-polarised): 25 s (bands at 80 k-points) and 34 s (bands at 142 k-points) on 16 vCPUs (AMD EPYC).", "PBEsol+U DFPT permittivity and Born charges with their ground state (20 atoms, 64 k-points, 216-point k-mesh for the density and further k-points of its own for the field's response, spin-polarised): 3.5 min on 16 vCPUs (AMD EPYC).", "phonopy, phonon spectrum and thermal properties from given force constants (10 atoms): 5 s on 4 vCPUs (AMD EPYC).", "phonopy, phonon spectrum and thermal properties from given force constants (10 atoms): 33 s on 1 vCPU (Intel Xeon).", "phonopy, phonon density of states from given force constants (10 atoms): 13 s on 1 vCPU (Intel Xeon).", "phonopy, phonon dispersion from given force constants (10 atoms): 1 s on 1 vCPU (Intel Xeon).", "Together these used 43 vCPU-hours."]}}